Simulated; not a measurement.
{"formula": "TaZn3", "space_group": "Pm-3m", "property": "Bader charges", "method": {"name": "r²SCAN, with Bader's analysis of the density", "program": "our DFT code", "known_error": "In our tests on over 100 crystals, our DFT code's and VASP's mean charges of an element differed by 0.01 e in the median, and by about 0.3 e at most, in perchlorates, where our DFT code's match a calculation with all the electrons."}, "notes": ["A Bader charge is not an oxidation state: in a salt it's usually smaller, and in an alloy it also counts how the atoms share the space.", "Our own script averages the atoms' charges, and gives any maximum of the density on a bond between two like atoms of a non-metal or metalloid to those atoms.", "Electrons between the atoms, as in an electride, count as an atom's unless the density has a maximum there.", "The values leave out spin–orbit coupling."], "structure": {"cell": {"a": 3.887}, "sites": [["Ta", "1a", 0, 0, 0], ["Zn", "3c", 0, 0.5, 0.5]], "relaxed_in": "r²SCAN", "starting_structure": "a calculated one from the Materials Project"}, "values": {"mean_charges_e": {"Ta": 0.86, "Zn": -0.29}, "mean_basin_volumes_Å3": {"Ta": 15.9, "Zn": 14.3}}, "ground_state": {"method": "r²SCAN", "program": "our DFT code", "energy_above_hull_meV_per_atom": 14, "magnetic_order": "none"}, "run_times": {"this_property": ["Our DFT code, r²SCAN single point with Bader charges (4 atoms, 3,456 k-points): 10 s on 4 vCPUs (AMD EPYC)."]}}